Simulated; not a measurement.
{"formula": "SrBi2Ta2O9", "space_group": "I4/mmm", "property": "large polarons", "method": {"name": "r²SCAN, by Fröhlich's model and Feynman's solution of it, from the band masses, the Born charges and the vibrations at Γ", "program": "dft", "known_error": "In our tests on six simple semiconductors and halides, the electrons' coupling lay within 20% of the value that follows from measurements in five (listed by Devreese, arXiv:cond-mat/0004497) and was half of it in CuCl (whose measured phonon we took from memory), and holes, edges of d or f bands and compounds of Pb, Bi or Po weren't tested."}, "notes": ["The values leave out spin–orbit coupling.", "The remaining notes are on the crystal's structure and ground state.", "A real form can lie above another if it is made at high pressure or temperature. DFT can also misrank two forms, as r²SCAN puts rutile above anatase, and hcp Co above bcc.", "With spin–orbit coupling a gap in r²SCAN is usually too narrow, so it needn't be nearer the real one than the gap without."], "caution": "Some of these results are doubtful; see the notes after them.", "structure": {"cell": {"a": 3.905, "c": 24.673}, "sites": [["Sr", "2a", 0, 0, 0], ["Bi", "4e", 0, 0, 0.2005], ["Ta", "4e", 0, 0, 0.4138], ["O", "2b", 0, 0, 0.5], ["O", "4d", 0, 0.5, 0.25], ["O", "4e", 0, 0, 0.3377], ["O", "8g", 0, 0.5, 0.0774]], "relaxed_in": "r²SCAN", "starting_structure": "a calculated one from the Materials Project"}, "values": {"electron_frohlich_coupling": null, "electron_polaron_binding_meV": null, "electron_polaron_mass_m_e": null, "hole_frohlich_coupling": null, "hole_polaron_binding_meV": null, "hole_polaron_mass_m_e": null, "mean_longitudinal_polar_phonon_meV": null}, "ground_state": {"method": "r²SCAN", "program": "dft", "energy_above_hull_meV_per_atom": 21, "magnetic_order": "none"}, "notes_on_the_results": {"notes": ["A vibration at Γ is imaginary, at 61i cm⁻¹, so the crystal would distort. That vibration's kinetic energy is 52% Bi, 29% O and 16% Ta. The model can't be solved with that vibration. ε∞, which doesn't depend on the vibrations, is 5.46.", "The remaining notes are on the crystal's structure and ground state.", "The crystal lies 21 meV per atom above another structure of this formula, a measured one (COD 1525918) in space group Cmc2_1.", "Without spin–orbit coupling, a wide gap in r²SCAN of an oxide of Bi is typically within about 10% of the measured edge of absorption."]}, "run_times": {"this_property": ["r²SCAN DFPT Γ-point phonons, permittivity and Born charges with their ground state (14 atoms, 49 k-points, 49-point k-mesh for the density and further k-points of its own for the field's response): 21 s on 16 vCPUs (AMD EPYC).", "r²SCAN single point with band energies, 5 runs (14 atoms, 49 k-points): from 7 s (bands at 13 k-points) to 9 s (bands at 42 k-points) on 4 vCPUs (AMD EPYC), summing to 40 s.", "Together these used 8.3 vCPU-minutes."]}}